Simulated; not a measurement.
{"fragment": "Al(CH3CH(CH2)CH3)F", "formula": "AlC4H9F", "abbreviations": {"CH3CH(CH2)CH3": "isobutyl, C4H9"}, "face": "CoAl(110)", "about": "Part of a network of reactions for the thermal atomic layer deposition of CoAl on itself. The slab was cut from the crystal at rev-vdW-DF2's lattice (a = 2.839 Å), and is 6.2 Å thick, with its lowest 50% of atoms held and Al and Co outermost. It's the face that NiAl and RhAl have lowest in rev-vdW-DF2, and its surface energy is 5% above that of CoAl's own lowest, (210), at the middle of the film's range of chemical potentials. In rev-vdW-DF2's tests of this slab with Cl, CO and an adatom, a finer k-mesh than the energies' moved an energy of adsorption by up to 0.02 eV (0.8%), a wider cell (where the site was the same) by 0.006 eV (0.3%), and more held layers by 0.04 eV (1.9%), where the percentages are of those energies' mean size. The clean slab has no moment in rev-vdW-DF2, but r²SCAN+rVV10 has a magnetic state that is 41 meV an atom lower, which isn't used.", "method": "Plane-wave PAW DFT. rev-vdW-DF2 made the structures and vibrations, from starts that learned potentials proposed, and r²SCAN+rVV10, optB88-vdW and RPBE are single points on those structures. optB88-vdW is close kin to rev-vdW-DF2, so their agreement shows little, and RPBE has no dispersion, so it binds large fragments too weakly. A star marks what is adsorbed. Each fragment is alone in its cell on a clean face, where a film that grows is crowded and rough. Energies are electronic, with no zero-point energy unless they say so. The slab is Al32Co32, with its lowest 32 atoms held, in a cell of 0.91 nm² by 25 Å, with a dipole correction. Its k-mesh is 2×2 shifted for structures and 3×3 shifted for energies, which are extrapolated from a Gaussian smearing of 0.2 eV. Each energy had a search for lower electronic states. rev-vdW-DF2's also tested for a magnet, and the other methods have spin only where it found one. Free molecules and solids were relaxed in rev-vdW-DF2 too, in cells and meshes of their own, and each method has one cutoff for them and the slab. Atoms count as bonded within 1.22 times the sum of their covalent radii plus 0.1 Å, and hollows of different stacking aren't told apart. Wavenumbers are with the slab held still, so by the reduced mass the stretch of a bond to one of its atoms is too low, by up to about half where that atom is much the lighter.", "search": "The learned potential PET-MAD relaxed 112 starts, which were made by docking it at random sites. It then tried 96 changes to the lowest. Another learned potential relaxed 144 more starts. DFT relaxed 5 of the proposed structures.", "known_errors": ["Against 9 binding energies of H, O and small molecules on Ru, Rh and Ir, derived from measurements, the mean absolute error was 0.33 eV (29% of the mean size) in rev-vdW-DF2, 0.49 (43%) in r²SCAN+rVV10, 0.33 (29%) in optB88-vdW and 0.29 (25%) in RPBE. In rev-vdW-DF2, all of them were too strong. RPBE's error is mostly that of NH₃ and two alkanes, which it binds too weakly or not at all. In rev-vdW-DF2, 7 differences between them of over 0.2 eV (0.61 on average) were 25% off, and 100% had the right sign. So rev-vdW-DF2 missed our pass mark (0.2 eV and 25%, with differences under 50% off and 85% right in sign). Trends between faces are barely tested. No measured case had a halogen, a precursor or a large ligand, or was on Mo or a compound.", "In all 26 whole reactions that were checked against tabulated enthalpies (of metal halides, carbonyls and RuO₄), all four methods put the way from the gaseous precursor to the film too far uphill, by a mean 1.6 to 1.9 eV a molecule (47% to 57% of the mean size). Their spread doesn't show this error, and how it's shared among the steps is unknown.", "A random 75 early fragments were searched again, about three times as hard and from another seed. In rev-vdW-DF2 that found a state over 0.1 eV lower (3% of a mean formation energy) in 6 of them, by at most 0.8 eV. The larger ones among them had had about 50 to 65 starts on PET-MAD, where later ones have 112."], "first_starts_that_became_something_else_on_PET-MAD": {"AlF* + CH3CH(CH2)CH3*": 1}, "formation_energy_eV": {"reaction": "Al(solid) + 4 CH4(g) + HF(g) → Al(CH3CH(CH2)CH3)F* + 4 H2(g)", "rev-vdW-DF2": -0.53, "r²SCAN+rVV10": -0.33, "optB88-vdW": -0.78, "RPBE": 0.88, "range": "1.66 eV, 263% of their mean size (0.45 eV without RPBE)", "signs": "differ, but only by RPBE's"}, "in_rev-vdW-DF2": {"bonded": "Al to 2 Al and 2 Co; F to 1 Al", "bonds_to_the_slab_Å": {"Al1–Co(s)": [2.43, 2.54], "Al1–Al(s)": [2.7, 2.87], "F15–Al(s)": [1.98]}, "own_bonds_Å": {"Al1–C2": 1.97, "C2–C5": 1.54, "C5–C7": 1.53, "C5–C11": 1.53, "Al1–F15": 1.81}, "bader_charge_e": 0.24, "bader_charges_e": {"Al1": 1.91, "C2": -0.69, "C5": 0.08, "C7": 0.01, "C11": 0.03, "F15": -0.96}, "work_function_eV": {"clean": 5.0, "with_it": 4.84}, "d_band_centre_of_the_bonded_atoms_when_clean_eV": -0.72, "largest_move_of_a_slab_atom_Å": 0.2, "wavenumbers_cm-1": "17 35 50 73 90 117 135 190 204 242 253 273 346 371 420 522 614 652 802 893 932 938 990 1039 1133 1156 1176 1296 1309 1346 1364 1384 1431 1435 1446 1451 2788 2896 2910 2925 2943 2967 2988 2994 2998", "poses_and_their_eV_above_it_on_the_structures_mesh": [["Al to 2 Al and 2 Co; F to 1 Al", 0.0], ["Al to 2 Al and 2 Co; F to 1 Al", 0.04]], "structure_Å": "Al1 0.00 0.00 1.88; C2 0.89 -0.52 3.56; H3 0.19 -0.40 4.41; H4 1.68 0.24 3.71; C5 1.50 -1.93 3.56; H6 1.99 -2.12 2.57; C7 0.42 -3.00 3.74; H8 0.83 -4.01 3.66; H9 -0.05 -2.90 4.74; H10 -0.38 -2.90 2.99; C11 2.60 -2.08 4.62; H12 3.41 -1.36 4.45; H13 3.04 -3.09 4.59; H14 2.20 -1.91 5.63; F15 -1.40 1.12 2.13; Al(s) 1.76 -1.12 -0.08; Al(s) -1.64 1.28 0.17; Co(s) -0.71 -1.07 -0.18; Co(s) 0.88 1.19 -0.17"}, "run_times": ["a search for a fragment's poses with the learned potential PET-MAD (79 atoms): 604 s on 16 vCPUs (AMD EPYC).", "relaxations with a learned potential, and not DFT (79 atoms): 37 s on one shared H100.", "rev-vdW-DF2 relaxation of a slab, 6 runs (64 to 79 atoms): 17 to 449 s each on 16 vCPUs (AMD EPYC, Intel Xeon).", "rev-vdW-DF2 single point on a slab, with a search for lower electronic states, 3 runs (64 to 79 atoms): 11 to 371 s each on 16 vCPUs (AMD EPYC, Intel Xeon).", "r²SCAN+rVV10 single point on a slab, with a search for lower electronic states, 2 runs (64 to 79 atoms): 66 to 164 s each on 16 vCPUs (AMD EPYC, Intel Xeon).", "optB88-vdW single point on a slab, with a search for lower electronic states, 2 runs (64 to 79 atoms): 23 to 36 s each on 16 vCPUs (AMD EPYC).", "RPBE single point on a slab, with a search for lower electronic states, 2 runs (64 to 79 atoms): 18 to 29 s each on 16 vCPUs (AMD EPYC).", "rev-vdW-DF2 force constants of an adsorbate by finite differences in the DFT code, 3 runs (79 atoms): 287 to 1,196 s each on 16 vCPUs (AMD EPYC, Intel Xeon)."]}